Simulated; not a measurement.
{"formula": "Tl3Pu2VSe6", "space_group": "C2/m", "property": "orbital make-up of the electronic states", "method": {"name": "r²SCAN+rVV10, with Löwdin's projections of the states", "program": "our DFT code", "known_error": "In our tests on 61 crystals, our DFT code and VASP agreed within 0.05 eV on a centre and 1 point on a share nine times in ten, but another choice of orbitals often changes a share by 10 to 60% of itself, and typically moves a centre by 0.1 eV, or by 0.3 for an early metal's d and 0.7 for a metal's p."}, "notes": ["Our DFT code projects the states on free atoms' orbitals, made orthogonal by Löwdin's method, and our own script averages over energy, so counts and shares are approximate.", "A shell's centre is the mean energy of the middle 80% of its filled states, over all its element's atoms, and its marks are the means around their 10% and 90% points. Its count includes its share of the bonds, so a formally empty shell has one too.", "In reality the 5f states of Pu are much changed by spin–orbit coupling and by correlation, which are left out, so their figures are only a rough guide.", "Densities of states are of both spins, and are converged to about 5%, except beside narrow peaks and in dips. Those at the Fermi level are averaged over about 0.1 eV, so beside a steep edge they take in its tail.", "The rest of the states lies in shells that aren't named, such as most elements' outer s, or in no orbital, as between the atoms. Most metals' empty p shells aren't projected on, so their neighbours' counts and shares take in part of that weight.", "The d shell of Pu is wide enough to take in part of the neighbours' states, so its weight in the filled states and at the Fermi level can be too high.", "These states are calculated without spin–orbit coupling, which would split Se 4p and Tl 6p.", "The remaining notes are on the crystal's structure and ground state.", "A partly filled 5f shell has several states in r²SCAN, and a calculation can end in one that is up to 0.1 eV per atom above the lowest, with another gap and another ranking of the magnetic orders.", "r²SCAN puts the filled 5f levels of plutonium too high and the empty ones too low, which can close a gap, and then makes its magnetic order unreliable.", "Without a U, r²SCAN+rVV10 can turn an insulating sulfide or selenide with moments into a metal, as r²SCAN did GaV₄S₈ in our tests, though most such metals had no gap in HSE06 either.", "r²SCAN+rVV10 can give a metal moments that are too large, or that the real one lacks, and can choose the wrong order."], "caution": "The crystal's structure or ground state is in some doubt; see the notes after the results.", "values": {"filled_shells": {"Tl 6s": {"electrons_per_atom": 1.9, "centre_eV": -5.06, "lower_mark_eV": -6.6, "upper_mark_eV": -1.6}, "Tl 6p": {"electrons_per_atom": 0.9, "centre_eV": null, "lower_mark_eV": null, "upper_mark_eV": -2.0}, "Pu 6d": {"electrons_per_atom": 2.2, "centre_eV": null, "lower_mark_eV": null, "upper_mark_eV": -1.8}, "Pu 5f": {"electrons_per_atom": 5.3, "centre_eV": -1.16, "lower_mark_eV": -2.3, "upper_mark_eV": -0.3}, "V 3d": {"electrons_per_atom": 3.7, "centre_eV": -1.3, "lower_mark_eV": -3.4, "upper_mark_eV": -0.3}, "Se 4p": {"electrons_per_atom": 4.5, "centre_eV": -2.81, "lower_mark_eV": -4.6, "upper_mark_eV": -1.5}}, "states_at_the_fermi_level_per_eV_per_atom": 0.27, "mean_states_per_eV_per_atom_in_ranges_from_the_fermi_level": {"−1.5 to 0 eV": 0.77, "−0.3 to 0 eV": 0.45, "0 to 0.3 eV": 0.36, "0 to 1.5 eV": 0.32}, "shares_at_the_fermi_level_percent": {"Pu 5f": 72, "V 3d": 13, "Se 4p": 9, "Pu 6d": 3, "Tl 6p": 1, "the rest": 1}, "states_at_the_fermi_level_per_eV_per_atom_of_its_element": {"Tl 6s": 0.005, "Tl 6p": 0.016, "Pu 6d": 0.042, "Pu 5f": 1.19, "V 3d": 0.44, "Se 4p": 0.049}}, "structure": {"cell": {"a": 7.126, "b": 12.085, "c": 7.979, "beta": 106.49}, "sites": [["Tl", "2a", 0, 0, 0], ["Tl", "4g", 0, 0.3272, 0], ["Pu", "4h", 0, 0.1659, 0.5], ["V", "2d", 0, 0.5, 0.5], ["Se", "4i", 0.2587, 0, 0.7079], ["Se", "8j", 0.222, 0.3433, 0.6983]], "relaxed_in": "r²SCAN+rVV10", "starting_structure": "a calculated one from the Alexandria database"}, "ground_state": {"method": "r²SCAN+rVV10", "program": "our DFT code", "energy_above_hull_meV_per_atom": 28, "magnetic_order": "ferromagnetic", "kind_of_order_is_decided_in_this_method": false}, "notes_on_the_results": {"notes": ["Part of Tl 6p lies far down, among the s bands, which pull its lower mark down to −12.9 eV, and can pull its centre too, which comes out at −4.83 eV, so neither is given as a value.", "Part of Pu 6d lies far down, among the s bands, which pull its lower mark down to −13.0 eV, and can pull its centre too, which comes out at −4.89 eV, so neither is given as a value.", "Energies are from the Fermi level, and states are counted down to −12 eV, or −17 for Tl 6s, Tl 6p, Pu 6d, V 3d and Se 4p. A shell may have gaps between its marks, so its centre is a mean and needn't be a level. Weight in a distant band can pull a mark far out, and the centre too.", "Within 1.5 eV of the Fermi level the density of states, per eV and atom and averaged over about 0.1 eV, is highest (1.22) at −1.40 eV. Unaveraged, it is under 0.002, as in a gap or a very light band, from about +1.07 to +1.27 eV.", "The remaining notes are on the crystal's structure and ground state.", "The ground state's moments on plutonium are the spins alone, without the orbital moments that spin–orbit coupling brings. The real moments on plutonium, and their order, may be quite different, or they may vanish.", "The magnetic order is undecided, since the lowest states are too close to rank with confidence.", "Spin–orbit coupling takes the ground state's density of states at the Fermi level from 0.27 to 0.33 per eV per atom."]}, "run_times": {"this_property": ["Our DFT code, r²SCAN+rVV10 single point with density of states (12 atoms, 180 k-points, 1,089-point k-mesh for the density of states, spin-polarised): 4.6 min on 16 vCPUs (Intel Xeon)."]}}